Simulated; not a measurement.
{"formula": "LaThTaN4", "space_group": "I4mm", "property": "band gap", "method": {"name": "HSE06, without phonons or spin–orbit coupling, but for the values that name the coupling", "program": "dft", "known_error": "In our tests on 150 semiconductors to which it gave 1 to 4 eV, HSE06 missed the measured gap by 0.3 eV on average, and was up to about 1 eV too narrow in ionic ones."}, "notes": ["HSE06's band edges were sought on its k-mesh, at points where the ground state's bands lie at or near their edges, and where its own levels pointed to a narrower gap. So a place that symmetry doesn't fix is usually taken from those bands, and is only rough.", "The change that spin–orbit coupling makes to the gap is from HSE06 made self-consistent with it.", "Coordinates of k are in the reciprocal axes of the conventional cell."], "values": {"band_gap_eV": 1.0, "gap_type": "indirect", "valence_top_at": "near k = (0.16, 0.16, 0)", "conduction_bottom_at": "Γ", "least_direct_gap_eV": 1.13, "least_direct_gap_at": "zone-boundary point k = (0, 0, 1)", "band_gap_with_spin_orbit_eV": 0.97, "gap_type_with_spin_orbit": "indirect, but nearly direct", "least_direct_gap_with_spin_orbit_eV": 0.98}, "structure": {"cell": {"a": 4.005, "c": 12.818}, "sites": [["La", "2a", 0, 0, 0], ["Th", "2a", 0, 0, 0.2902], ["Ta", "2a", 0, 0, 0.6419], ["N", "2a", 0, 0, 0.4827], ["N", "2a", 0, 0, 0.8244], ["N", "4b", 0, 0.5, 0.1633]], "relaxed_in": "r²SCAN", "starting_structure": "a calculated one from the Alexandria database"}, "ground_state": {"method": "r²SCAN", "program": "dft", "energy_above_hull_meV_per_atom": 11, "band_gap_eV": 0.45, "band_gap_with_spin_orbit_eV": 0.44, "magnetic_order": "none"}, "run_times": {"this_property": ["HSE06 single point with band energies, 2 runs (7 atoms): 8 s (32 k-points, bands at 1 k-point) and 18 s (147 k-points, bands at 3 k-points) on 16 vCPUs (Intel Xeon).", "HSE06 single point (7 atoms, 147 k-points): 18 s on 16 vCPUs (Intel Xeon).", "HSE06+SOC single point with band energies (7 atoms, 32 k-points, bands at 1 k-point): 38 s on 16 vCPUs (Intel Xeon).", "Together these used 22 vCPU-minutes."]}}